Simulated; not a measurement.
{"formula": "Y2CrPt3Si4", "space_group": "P-4m2", "property": "plasma frequency and Fermi velocity", "method": {"name": "r²SCAN", "program": "The DFT code and BoltzTraP2 26.3.1", "known_error": "In our tests on 28 metals, its plasma frequencies missed the measured ones by 13% in the median and were mostly too high, most of all in the magnets Fe and FeSn, at 1.7 and 2.6 times the measured."}, "notes": ["BoltzTraP2 interpolated the bands from 455 irreducible k-points. The sums over the Fermi surface are at 300 K, without spin–orbit coupling. The plasma frequency is Drude's, unscreened. All electrons are taken to have one mean free path λ, which isn't calculated. Correlations that make electrons heavier are left out.", "These are the figures of the magnetic order that is given, and can change much with that order.", "The remaining notes are on the crystal's structure and ground state.", "r²SCAN can give a metal moments that are too large, or that the real one lacks, and can choose the wrong order."], "structure": {"cell": {"a": 4.081, "c": 10.244}, "sites": [["Y", "2g", 0, 0.5, 0.2501], ["Cr", "1a", 0, 0, 0], ["Pt", "1b", 0.5, 0.5, 0], ["Pt", "2g", 0, 0.5, 0.6262], ["Si", "1c", 0.5, 0.5, 0.5], ["Si", "1d", 0, 0, 0.5], ["Si", "2g", 0, 0.5, 0.862]], "relaxed_in": "r²SCAN", "starting_structure": "a calculated one from the Alexandria database"}, "values": {"plasma_frequency_eV": 3.55, "rms_fermi_velocity_1e5_m_per_s": 5.35, "resistivity_times_mean_free_path_1e-16_ohm_m2": 21.2, "lowest_plasma_frequency_eV": 1.04, "highest_plasma_frequency_eV": 4.29, "resistivity_times_mean_free_path_along_best_axis_1e-16_ohm_m2": 14.6, "resistivity_times_mean_free_path_along_worst_axis_1e-16_ohm_m2": 221}, "ground_state": {"method": "r²SCAN", "program": "dft", "energy_above_hull_meV_per_atom": 0, "magnetic_order": "antiferromagnetic"}, "notes_on_the_results": {"notes": ["The plasma frequency is 4.29 eV in the ab plane and 1.04 along c, with a root mean square of 3.55. On their own k-mesh, these sums have 0.29 states per eV and atom at the Fermi level.", "The resistivity times λ is 14.6 × 10⁻¹⁶ Ω m² in the ab plane and 221 along c, with a harmonic mean of 21.2."]}, "run_times": {"this_property": ["r²SCAN single point with band energies, 8 runs (20 atoms, 288 k-points, spin-polarised): from 29 s (bands at 40 k-points) to 2.9 min (bands at 320 k-points) on 16 vCPUs (AMD EPYC), summing to 14 min.", "BoltzTraP2, band interpolation and Boltzmann transport, 4 runs (20 atoms, 18 bands): from 5 s (84 irreducible k-points) to 8 s (455 irreducible k-points) on 4 vCPUs (AMD EPYC), summing to 25 s.", "Together these used 3.7 vCPU-hours."]}}